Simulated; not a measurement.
{"formula": "Cs2HgB9Se9", "space_group": "P-1", "property": "band gap under pressure", "method": {"name": "r²SCAN, from cells of slightly less and more volume with the shape and atoms relaxed, at 0 K", "program": "dft", "known_error": "In our tests of r²SCAN on nine mostly stiff crystals without moments, the gap's dE/d ln V was on average 1.0 eV from the measured one and its dE/dP 7 meV per GPa, though a soft crystal's error per GPa can be many times that."}, "notes": ["The slopes leave out spin–orbit coupling, which can change them.", "The remaining notes are on the crystal's structure and ground state.", "The gap in r²SCAN is typically 20 to 30% too narrow, by our tests."], "caution": "Some of these results are doubtful; see the notes after them.", "values": {"gap_slope_with_pressure_meV_per_GPa": 9.4, "gap_slope_with_log_volume_eV": -0.09, "least_direct_gap_slope_with_log_volume_eV": -0.23, "hydrostatic_bulk_modulus_GPa": 9.5}, "structure": {"cell": {"a": 10.106, "b": 10.971, "c": 11.26, "alpha": 101.94, "beta": 90.06, "gamma": 116.28}, "sites": [["Cs", "2i", 0.1824, 0.3475, 0.0186], ["Cs", "2i", 0.2074, 0.8319, 0.496], ["Hg", "2i", 0.3251, 0.3132, 0.5841], ["B", "2i", 0.255, 0.0906, 0.2813], ["B", "2i", 0.2561, 0.5838, 0.7906], ["B", "2i", 0.3406, 0.8773, 0.9134], ["B", "2i", 0.3405, 0.0069, 0.0387], ["B", "2i", 0.3835, 0.8738, 0.0655], ["B", "2i", 0.4214, 0.0562, 0.9046], ["B", "2i", 0.4378, 0.7285, 0.2372], ["B", "2i", 0.4874, 0.0475, 0.1494], ["B", "2i", 0.4875, 0.8397, 0.9491], ["Se", "2i", 0.1357, 0.128, 0.4032], ["Se", "2i", 0.1383, 0.3959, 0.6962], ["Se", "2i", 0.1666, 0.0247, 0.1104], ["Se", "2i", 0.1682, 0.7143, 0.8069], ["Se", "2i", 0.2656, 0.7257, 0.1543], ["Se", "2i", 0.3598, 0.1431, 0.7889], ["Se", "2i", 0.4011, 0.6034, 0.345], ["Se", "2i", 0.4506, 0.1064, 0.3216], ["Se", "2i", 0.4502, 0.6434, 0.8763]], "relaxed_in": "r²SCAN", "starting_structure": "a measured one from the Crystallography Open Database"}, "ground_state": {"method": "r²SCAN", "program": "dft", "energy_above_hull_meV_per_atom": 0, "band_gap_eV": 2.29, "band_gap_with_spin_orbit_eV": 2.29, "magnetic_order": "none"}, "notes_on_the_results": {"notes": ["With 2% less and more volume (steps of 0.02 in ln V), and the shape and atoms relaxed, the pressure changes by +0.21 and −0.17 GPa, which is a bulk modulus of 9.5 GPa. Each 1% of volume changes a by 0.38%, b by 0.42% and c by 0.36%, and the angles too.", "The r²SCAN gap changes by +2 meV when squeezed and by −2 meV when stretched, so dE/d ln V is −0.09 eV and dE/dP is 9.4 meV per GPa.", "The least direct gap changes by +5 meV when squeezed and by −4 meV when stretched, so its dE/d ln V is −0.23 eV and its dE/dP is 24.1 meV per GPa.", "A slope of under 1 eV in the volume is within the method's error, so even its sign is unsure.", "The remaining notes are on the crystal's structure and ground state.", "Its volume ends 5% larger than in the measured structure from which it began, which is beyond the usual error."]}, "run_times": {"this_property": ["r²SCAN relaxation in a fixed cell, 11 runs (42 atoms, 48 k-points): from 75 s (4 steps) to 4.5 min (7 steps) on 16 vCPUs (Intel Xeon), summing to 32 min.", "r²SCAN single point with band energies, 3 runs (42 atoms, 8 k-points, bands at 70 k-points): 74 s to 3.3 min each on 16 vCPUs (Intel Xeon), summing to 6.3 min.", "Together these used 10 vCPU-hours."]}}